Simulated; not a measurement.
{"formula": "C16H20MnN2O18", "space_group": "P-1", "property": "relaxed structure and formation energy", "method": {"name": "r²SCAN+U+rVV10 (U = 1.7 eV on Mn)", "program": "dft", "known_error": "On molecular and organic crystals with hydrogen in our tests, none with a Hubbard U, it put 14 formation energies 0.1 eV per atom below their measured enthalpies, and made volumes 5% too small, on average. Its competing phases and elements may have used any of our builds. Put on one zero, their energies agreed within 0.13 meV per atom in nine of ten, but about one magnetic run in fifty ended in another state."}, "notes": ["DFT took every step of the relaxation. No distortion of lower symmetry was looked for, except any that an order of spins or orbitals brings, so the crystal may be unstable against one.", "The hull is built from a list of measured and predicted phases of these elements, in the same method. Most of those were relaxed by a learned potential and then loosely by DFT, which in a few left the potential's cell as it was.", "The energies of the metals with a U, and of O₂, F₂ and Cl₂, each have a shift that is fitted to measured formation enthalpies.", "The formation energy leaves out zero-point energy, which matters with so much hydrogen.", "An organic compound can lie far above the hull and still keep, since its bonds change only over high barriers.", "The groups are judged by their atoms' distances, and leave out bonds to metals.", "A label such as H1 counts that element's sites, in the structure's order.", "The formation energy is relative to N₂ molecules, H₂ molecules, Mn's fitted energy, graphite and O₂'s fitted energy.", "Our list of phases has no other structure of this formula, so none was compared.", "In our tests on oxides of divalent Mn or Ni, the gap in r²SCAN with a U was mostly too narrow, by up to 1.8 eV.", "r²SCAN+U+rVV10 can choose the wrong magnetic order, or give one to a crystal that really has none."], "caution": "Some of these results are doubtful; see the notes after them.", "values": {"formation_energy_eV_per_atom": -0.702, "energy_above_hull_meV_per_atom": 239, "band_gap_eV": 0.98, "gap_is_direct": false, "least_direct_gap_eV": 1.01, "density_g_per_cm3": 1.86, "volume_Å3_per_atom": 9.16, "magnetic_order": "ferromagnetic", "kind_of_order_is_decided_in_this_method": false, "net_moment_μB_per_formula_unit": 5.0, "covalent_groups_of_non_metals_per_formula_unit": {"C8H4NO6": 2, "H2O": 6}, "dimensions_of_bonding": 0, "is_polar": false, "nearest_neighbours_Å": {"H–O": 0.97, "H–C": 1.08, "C–O": 1.22, "N–O": 1.23, "C–C": 1.38, "Mn–O": 2.15}, "neighbours": {"N": "2 O at 1.23 Å (123° apart) and 1 C at 1.45 Å", "H1 and H5": "1 O at 0.98 Å, facing 1 O at 1.80 to 1.93 Å (O–H···O 151 to 152°)", "H2, H4 and H7": "1 C at 1.08 Å", "H3, H6, H9 and H10": "1 O at 0.98 to 1.02 Å, facing 1 O at 1.54 to 1.71 Å (O–H···O 169 to 175°)", "H8": "1 O at 0.97 Å, facing 1 O at 2.18 Å (O–H···O 147°)", "Mn": "6 O (2 at 2.15, 2 at 2.18 and 2 at 2.19 Å) [MnO₆ octahedron, angles 86 to 94°]", "C1 and C4": "3 C at 1.39 to 1.51 Å", "C2, C5 and C7": "1 H at 1.08 Å and 2 C at 1.38 to 1.40 Å (C–C–C 119 to 120°)", "C3 and C8": "2 O at 1.22 to 1.32 Å (123 to 126° apart) and 1 C at 1.49 to 1.51 Å", "C6": "2 C at 1.39 and 1.40 Å and 1 N at 1.45 Å", "O1": "1 C at 1.26 Å and 1 Mn at 2.15 Å (C–O–Mn 123°)", "O2 and O6": "2 H at 0.97 to 0.99 Å (106° apart) and 1 Mn at 2.18 to 2.19 Å", "O3 and O5": "1 C at 1.22 to 1.25 Å", "O4 and O9": "1 N at 1.23 Å", "O7": "2 H at 0.98 and 1.00 Å (107° apart)", "O8": "1 H at 1.02 Å and 1 C at 1.32 Å"}, "lowest_mixture_of_other_formulas": [{"formula": "NH4HCO3", "space_group": "Pccn", "share_of_atoms": 0.351, "formation_energy_eV_per_atom": -0.981, "structure_is_from": "the Materials Project"}, {"formula": "H2O", "space_group": "R-3", "share_of_atoms": 0.263, "formation_energy_eV_per_atom": -1.085, "structure_is_from": "the Materials Project"}, {"formula": "C", "share_of_atoms": 0.193}, {"formula": "CO2", "space_group": "Pa-3", "share_of_atoms": 0.105, "formation_energy_eV_per_atom": -1.419, "structure_is_from": "the Materials Project"}, {"formula": "MnCO3", "space_group": "R-3c", "share_of_atoms": 0.088, "formation_energy_eV_per_atom": -1.842, "structure_is_from": "the Materials Project"}], "energy_above_that_mixture_meV_per_atom": 239}, "structure": {"cell": {"a": 7.39, "b": 7.689, "c": 10.841, "alpha": 70.93, "beta": 82.58, "gamma": 63.71}, "sites": [["N", "2i", 0.3299, 0.199, 0.2581], ["H", "2i", 0.105, 0.6192, 0.0456], ["H", "2i", 0.0865, 0.263, 0.6584], ["H", "2i", 0.1337, 0.6379, 0.181], ["H", "2i", 0.3123, 0.7147, 0.608], ["H", "2i", 0.3192, 0.1719, 0.8786], ["H", "2i", 0.299, 0.3955, 0.8533], ["H", "2i", 0.3605, 0.2029, 0.4959], ["H", "2i", 0.3855, 0.84, 0.905], ["H", "2i", 0.4242, 0.8426, 0.0427], ["H", "2i", 0.5174, 0.7309, 0.2938], ["Mn", "1a", 0, 0, 0], ["C", "2i", 0.015, 0.7603, 0.678], ["C", "2i", 0.0599, 0.2549, 0.5649], ["C", "2i", 0.0608, 0.7734, 0.8051], ["C", "2i", 0.1295, 0.7211, 0.4654], ["C", "2i", 0.1657, 0.7313, 0.5853], ["C", "2i", 0.1725, 0.2165, 0.3551], ["C", "2i", 0.213, 0.2205, 0.4755], ["C", "2i", 0.2937, 0.6782, 0.3694], ["O", "2i", 0.0228, 0.0533, 0.1786], ["O", "2i", 0.0361, 0.6915, 0.1098], ["O", "2i", 0.1853, 0.6142, 0.882], ["O", "2i", 0.2798, 0.2531, 0.1431], ["O", "2i", 0.3041, 0.5861, 0.2935], ["O", "2i", 0.3232, 0.9085, 0.9705], ["O", "2i", 0.389, 0.259, 0.8424], ["O", "2i", 0.4297, 0.7426, 0.3747], ["O", "2i", 0.4947, 0.8651, 0.706]], "relaxed_in": "r²SCAN+U+rVV10 (U = 1.7 eV on Mn)", "before_relaxation": {"source": "a measured one from the Crystallography Open Database", "space_group": "P-1", "cell": {"a": 7.355, "b": 7.965, "c": 11.056, "alpha": 73.83, "beta": 83.59, "gamma": 63.65}, "sites": [["N", "2i", 0.3294, 0.1939, 0.26], ["H", "2i", 0.0833, 0.653, 0.04], ["H", "2i", 0.0849, 0.2658, 0.6363], ["H", "2i", 0.1195, 0.6606, 0.1633], ["H", "2i", 0.2917, 0.7289, 0.602], ["H", "2i", 0.2987, 0.2175, 0.8554], ["H", "2i", 0.3067, 0.402, 0.8304], ["H", "2i", 0.3404, 0.2061, 0.4886], ["H", "2i", 0.3794, 0.8559, 0.9202], ["H", "2i", 0.406, 0.8576, 0.047], ["H", "2i", 0.4998, 0.7314, 0.3175], ["Mn", "1a", 0, 0, 0], ["C", "2i", 0.0175, 0.768, 0.6763], ["C", "2i", 0.0604, 0.2566, 0.5582], ["C", "2i", 0.0658, 0.7828, 0.8017], ["C", "2i", 0.1289, 0.7232, 0.4694], ["C", "2i", 0.1659, 0.7385, 0.5853], ["C", "2i", 0.1693, 0.2145, 0.3545], ["C", "2i", 0.2121, 0.2228, 0.4702], ["C", "2i", 0.291, 0.6791, 0.3735], ["O", "2i", 0.0201, 0.0536, 0.177], ["O", "2i", 0.0371, 0.7055, 0.1013], ["O", "2i", 0.1911, 0.6336, 0.8718], ["O", "2i", 0.2785, 0.2572, 0.1489], ["O", "2i", 0.2952, 0.5942, 0.297], ["O", "2i", 0.3273, 0.9039, 0.9828], ["O", "2i", 0.3669, 0.2835, 0.8278], ["O", "2i", 0.4305, 0.7371, 0.381], ["O", "2i", 0.4946, 0.8809, 0.7045]]}}, "measured": ["Measured at an unlisted temperature: a = 7.355 Å, b = 7.965 Å, c = 11.056 Å, α = 73.83°, β = 83.59° and γ = 63.65° (Xiong et al., Acta Crystallographica C, 2007; COD 2015821). The relaxed volume is 6.4% smaller. In the measured cell, the relaxed fractional coordinates put every atom but H within 0.23 Å of its measured place, and every H within 0.36 Å. A measured place of H is often rough, above all where it was found with X-rays, which hardly see H and put it too near the atom that it is bonded to."], "notes_on_the_results": {"notes": ["Its volume ends 6% smaller than in the measured structure from which it began. The calculation leaves out thermal and zero-point expansion.", "The strongest bonds, judged by their lengths, form separate MnC₁₆O₁₆N₂H₁₆ and H₂O groups, and the shortest contact between those is H–O at 1.54 Å. Between atoms other than H it is O–O at 2.55 Å.", "Started from a learned potential's guess instead, DFT ends with 16 of the 57 atoms over 0.15 Å from the places that are given, by up to 0.61 Å for H, in a cell that is strained by up to 4%. That is 10 meV higher for all 57 atoms together.", "The magnetic order is undecided, since the lowest states are too close to rank with confidence. The spins lie 7.4 Å or more apart and hardly couple, so they would be paramagnetic at all but the lowest temperatures.", "Occupations of the d shells' natural orbitals, out of 1 for each spin, with U = 1.7 eV on Mn: Mn, majority 1.00 × 3, 0.99 × 2 and minority 0.09, 0.08, 0.02 × 2, 0.01.", "The band gap runs from the top of the valence bands at the zone-boundary point k = (0, 0, 0.5) in the majority spin to the bottom of the conduction bands at the zone-boundary point k = (0.5, 0, −0.5) in the other. The least direct gap within one spin lies at the zone-boundary point k = (0, 0.5, 0.5). Here k is in the reciprocal axes of the conventional cell."]}, "run_times": {"relaxation_and_ground_state": ["The learned potential PET-OMat, first guess at the structure, which DFT may not use (57 atoms): 23 s on 4 vCPUs (Intel Xeon).", "r²SCAN+U+rVV10 single point, 28 runs (spin-polarised): from 8 s (57 atoms, 24 k-points, light settings) to 63 s (57 atoms, 96 k-points) on 16 vCPUs, summing to 10 min.", "r²SCAN+U+rVV10 relaxation, 12 runs (spin-polarised): from 19 s (57 atoms, 12 k-points, 2 steps) to 1.9 min (57 atoms, 40 k-points, 17 steps) on 16 vCPUs, summing to 11 min.", "r²SCAN+U+rVV10 single point with band energies, 2 runs (57 atoms, 96 k-points, spin-polarised): 59 s (bands at 66 k-points) and 60 s (bands at 175 k-points) on 16 vCPUs (AMD EPYC).", "Together these used 6.2 vCPU-hours."]}}